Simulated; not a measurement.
{"material": "monolayer α-In₂Se₃ (octahedral In down) on CuZn(110)", "family": "contacts to monolayer semiconductors", "design": {"channel": "octa-down-In2Se3", "contact": "CuZn", "face": null}, "system": "monolayer α-In₂Se₃ (octahedral In down) on CuZn(110)", "channel": "α-In₂Se₃ (octahedral In down)", "contact": "CuZn", "contact_structure": "B2", "contact_face": "(110)", "method": "One unstrained sheet on a slab of the contact, relaxed in r²SCAN+rVV10 by our DFT code, with 0.1 eV of Gaussian smearing, from a structure that the learned potential PET-MAD had chosen and relaxed. The free sheet's HSE06 band edges, with spin–orbit shifts from r²SCAN in VASP, are placed by the electrostatic potential at the sheet's innermost atoms. The values are the cells' weighted mean.", "check_against_measurements": {"summary": "Against published spectra of 18 monolayers on clean conductors (such as those of Bruix et al.), hole barriers were 0.20 eV off (root mean square, and 0.64 at worst), and the change from one channel to another 0.13 eV off, while three monolayer transistors' electron barriers (Xing et al. and Liu et al.) were 0.16 to 0.63 eV under the calculated ones. The change from one contact to another is much less sure: in those spectra it was 0.23 eV off, no better than predicting no change (0.20), and in devices, mostly of thicker flakes that were calculated as one sheet, it was 0.34 eV off against 0.42, a gain that rests on one laboratory's series, with only 5 of 14 large calculated changes measured at half their size or more. One more measured contact gave no result, as its relaxation didn't settle. A later comparison, with one spectrum each of MoSSe, WSSe, PtTe₂, phosphorene, arsenene and PbI₂ (such as that of Sakano et al.), was worse: their hole barriers were 0.38 eV off (0.73 for phosphorene), and a change of channel 0.41 eV, against 0.73 for predicting none. Beyond those, only the dichalcogenides of Mo and W, PtSe₂, InSe and GaSe were compared. The other properties, the metallic compounds and most of the other contacts weren't.", "properties": {"electron barrier": {"bar": "missed, with an error of 0.23 eV in a change of contact in spectra, against 0.20 for predicting no change, though it met the bar in devices and, over all the spectra, for a change of channel", "least_change_taken_as_resolved": "0.45 eV"}, "hole barrier": {"bar": "missed, with an error of 0.23 eV in a change of contact in spectra, against 0.20 for predicting no change, though it met the bar in devices and, over all the spectra, for a change of channel", "least_change_taken_as_resolved": "0.45 eV"}}, "failed": {"a barrier's change between two contacts, against spectra": "an error in a change of 0.23 eV, against a bar of 0.40 and 0.20 for predicting no change, though it beat that against devices"}}, "limits": "This is an ideal, clean and static contact to an undoped sheet, unlike a metal that is evaporated straight onto one. The free sheet's edges are moved rigidly, which leaves out the contact's screening of the gap and the mixing of their states. Barriers read from transistors can be far lower. Only pure Fe, Co and Ni have spin, and no charge density wave is looked for, though a contact's free top layer can relax into one. The sheet can shift one thin slab's work function by up to about 0.3 eV.", "notes": ["its edges are moved with the potential at its middle, so once carriers enter a band that lies on one side, the barriers can be off by about 0.3 eV"], "caution": "Some of these results are doubtful; see the notes after them.", "definitions": "The electron barrier is the sheet's conduction edge less the Fermi level, and the hole barrier the Fermi level less its valence edge. The spacing is between the two facing planes of atoms. The work of separation parts the two without letting either relax.", "free_sheet": {"structure": "α", "lattice_A": [4.028, 4.028], "ionisation_energy_eV": 6.893, "electron_affinity_eV": 5.355}, "values": {"electron_barrier_eV": -0.363, "hole_barrier_eV": 1.9, "work_function_of_slab_underside_eV": 4.876, "vacuum_level_change_on_adding_sheet_eV": -0.838, "rigid_work_of_separation_J_per_m2": 1.441, "spacing_between_outer_planes_A": 2.204}, "cells": [{"contact_thickness": "5 planes", "contact_strains": [0.029, -0.0198], "area_A2": 84.3, "weight": 0.5, "values": {"electron_barrier_eV": -0.401, "hole_barrier_eV": 1.939, "work_function_of_slab_underside_eV": 4.878, "vacuum_level_change_on_adding_sheet_eV": -0.88, "rigid_work_of_separation_J_per_m2": 1.389, "spacing_between_outer_planes_A": 2.241}, "largest_force_eV_per_A": 0.03, "structure_from_learned_potential": {"cell_A": [[4.028, 0.0, 0.0], [0.0, 20.929, 0.0], [0.0, 0.0, 31.632]], "symbols": ["Se", "In", "Se", "In", "Se", "Se", "In", "Se", "In", "Se", "Se", "In", "Se", "In", "Se", "Se", "In", "Se", "In", "Se", "Se", "In", "Se", "In", "Se", "Se", "In", "Se", "In", "Se", "Zn", "Zn", "Zn", "Zn", "Zn", "Zn", "Zn", "Cu", "Cu", "Cu", "Cu", "Cu", "Cu", "Cu", "Zn", "Zn", "Zn", "Zn", "Zn", "Zn", "Zn", "Cu", "Cu", "Cu", "Cu", "Cu", "Cu", "Cu", "Zn", "Zn", "Zn", "Zn", "Zn", "Zn", "Zn", "Cu", "Cu", "Cu", "Cu", "Cu", "Cu", "Cu", "Zn", "Zn", "Zn", "Zn", "Zn", "Zn", "Zn", "Cu", "Cu", "Cu", "Cu", "Cu", "Cu", "Cu", "Zn", "Zn", "Zn", "Zn", "Zn", "Zn", "Zn", "Cu", "Cu", "Cu", "Cu", "Cu", "Cu", "Cu"], "positions_A": [[3.958, 21.132, 24.557], [3.957, 23.397, 23.201], [3.954, 23.394, 20.656], [5.969, 22.046, 19.327], [3.96, 20.893, 17.904], [5.971, 24.636, 24.324], [5.961, 26.973, 23.035], [5.954, 26.826, 20.51], [7.988, 25.672, 18.63], [6.009, 23.847, 16.982], [3.949, 28.03, 24.386], [3.939, 30.377, 23.256], [3.863, 30.334, 20.696], [5.848, 29.148, 19.11], [3.808, 28.464, 17.27], [5.952, 31.531, 24.489], [5.949, 33.881, 23.328], [5.908, 33.814, 20.774], [7.912, 32.655, 19.161], [5.902, 31.578, 17.684], [3.936, 35.028, 24.563], [3.943, 37.387, 23.388], [3.917, 37.248, 20.828], [5.921, 36.138, 19.172], [3.904, 35.011, 17.745], [5.958, 38.529, 24.632], [5.971, 40.851, 23.395], [5.958, 40.65, 20.852], [7.968, 39.482, 19.18], [5.957, 38.396, 17.582], [0.003, -0.089, 15.363], [-0.002, 2.965, 15.307], [0.035, 5.947, 15.289], [0.022, 9.05, 15.268], [0.009, 12.0, 15.26], [0.008, 14.959, 15.316], [0.002, 17.941, 15.266], [2.015, 1.372, 15.083], [2.035, 4.568, 15.099], [2.046, 7.452, 15.097], [2.024, 10.554, 15.212], [2.022, 13.465, 15.061], [2.017, 16.447, 15.176], [2.016, 19.438, 15.074], [2.014, 0.0, 13.131], [2.014, 2.99, 13.131], [2.014, 5.98, 13.131], [2.014, 8.97, 13.131], [2.014, 11.96, 13.131], [2.014, 14.949, 13.131], [2.014, 17.939, 13.131], [0.0, 1.495, 13.255], [0.0, 4.485, 13.255], [0.0, 7.475, 13.255], [0.0, 10.465, 13.255], [0.0, 13.454, 13.255], [0.0, 16.444, 13.255], [0.0, 19.434, 13.255], [0.0, 0.0, 11.178], [0.0, 2.99, 11.178], [0.0, 5.98, 11.178], [0.0, 8.97, 11.178], [0.0, 11.96, 11.178], [0.0, 14.949, 11.178], [0.0, 17.939, 11.178], [2.014, 1.495, 11.13], [2.014, 4.485, 11.13], [2.014, 7.475, 11.13], [2.014, 10.465, 11.13], [2.014, 13.454, 11.13], [2.014, 16.444, 11.13], [2.014, 19.434, 11.13], [2.014, 0.0, 9.121], [2.014, 2.99, 9.121], [2.014, 5.98, 9.121], [2.014, 8.97, 9.121], [2.014, 11.96, 9.121], [2.014, 14.949, 9.121], [2.014, 17.939, 9.121], [0.0, 1.495, 9.128], [0.0, 4.485, 9.128], [0.0, 7.475, 9.128], [0.0, 10.465, 9.128], [0.0, 13.454, 9.128], [0.0, 16.444, 9.128], [0.0, 19.434, 9.128], [0.0, 0.0, 7.0], [0.0, 2.99, 7.0], [0.0, 5.98, 7.0], [0.0, 8.97, 7.0], [0.0, 11.96, 7.0], [0.0, 14.949, 7.0], [0.0, 17.939, 7.0], [2.014, 1.495, 7.131], [2.014, 4.485, 7.131], [2.014, 7.475, 7.131], [2.014, 10.465, 7.131], [2.014, 13.454, 7.131], [2.014, 16.444, 7.131], [2.014, 19.434, 7.131]]}, "structure_after_dft": {"cell_A": [[4.028, 0.0, 0.0], [0.0, 20.929, 0.0], [0.0, 0.0, 31.632]], "symbols": ["Se", "In", "Se", "In", "Se", "Se", "In", "Se", "In", "Se", "Se", "In", "Se", "In", "Se", "Se", "In", "Se", "In", "Se", "Se", "In", "Se", "In", "Se", "Se", "In", "Se", "In", "Se", "Zn", "Zn", "Zn", "Zn", "Zn", "Zn", "Zn", "Cu", "Cu", "Cu", "Cu", "Cu", "Cu", "Cu", "Zn", "Zn", "Zn", "Zn", "Zn", "Zn", "Zn", "Cu", "Cu", "Cu", "Cu", "Cu", "Cu", "Cu", "Zn", "Zn", "Zn", "Zn", "Zn", "Zn", "Zn", "Cu", "Cu", "Cu", "Cu", "Cu", "Cu", "Cu", "Zn", "Zn", "Zn", "Zn", "Zn", "Zn", "Zn", "Cu", "Cu", "Cu", "Cu", "Cu", "Cu", "Cu", "Zn", "Zn", "Zn", "Zn", "Zn", "Zn", "Zn", "Cu", "Cu", "Cu", "Cu", "Cu", "Cu", "Cu"], "positions_A": [[3.948, 21.1, 24.46], [3.946, 23.414, 23.175], [3.942, 23.289, 20.633], [5.956, 22.026, 19.186], [3.948, 20.83, 17.763], [5.96, 24.594, 24.368], [5.964, 26.952, 23.14], [5.981, 26.779, 20.619], [8.0, 25.636, 18.836], [6.001, 23.955, 17.045], [3.951, 28.06, 24.45], [3.947, 30.38, 23.239], [3.935, 30.269, 20.681], [5.945, 29.077, 19.078], [3.922, 28.332, 17.211], [5.96, 31.559, 24.453], [5.953, 33.884, 23.229], [5.943, 33.778, 20.673], [7.959, 32.571, 19.144], [5.95, 31.504, 17.662], [3.939, 35.043, 24.446], [3.942, 37.395, 23.237], [3.911, 37.166, 20.684], [5.915, 36.068, 18.985], [3.894, 34.86, 17.52], [5.955, 38.528, 24.503], [5.962, 40.845, 23.268], [5.949, 40.617, 20.723], [7.96, 39.428, 19.11], [5.946, 38.379, 17.447], [-0.001, -0.047, 15.29], [-0.011, 2.971, 15.281], [0.002, 5.928, 15.205], [-0.0, 9.034, 15.243], [0.005, 11.987, 15.22], [0.011, 14.981, 15.23], [0.003, 17.947, 15.208], [2.009, 1.424, 15.133], [2.011, 4.55, 15.124], [2.013, 7.461, 15.151], [2.013, 10.548, 15.262], [2.023, 13.459, 15.13], [2.021, 16.455, 15.187], [2.014, 19.426, 15.135], [2.014, 0.0, 13.178], [2.014, 2.99, 13.178], [2.014, 5.98, 13.178], [2.014, 8.97, 13.178], [2.014, 11.96, 13.178], [2.014, 14.949, 13.178], [2.014, 17.939, 13.178], [0.0, 1.495, 13.224], [0.0, 4.485, 13.224], [0.0, 7.475, 13.224], [0.0, 10.465, 13.224], [0.0, 13.454, 13.224], [0.0, 16.444, 13.224], [0.0, 19.434, 13.224], [0.0, 0.0, 11.183], [0.0, 2.99, 11.183], [0.0, 5.98, 11.183], [0.0, 8.97, 11.183], [0.0, 11.96, 11.183], [0.0, 14.949, 11.183], [0.0, 17.939, 11.183], [2.014, 1.495, 11.181], [2.014, 4.485, 11.181], [2.014, 7.475, 11.181], [2.014, 10.465, 11.181], [2.014, 13.454, 11.181], [2.014, 16.444, 11.181], [2.014, 19.434, 11.181], [2.014, 0.0, 9.172], [2.014, 2.99, 9.172], [2.014, 5.98, 9.172], [2.014, 8.97, 9.172], [2.014, 11.96, 9.172], [2.014, 14.949, 9.172], [2.014, 17.939, 9.172], [0.0, 1.495, 9.142], [0.0, 4.485, 9.142], [0.0, 7.475, 9.142], [0.0, 10.465, 9.142], [0.0, 13.454, 9.142], [0.0, 16.444, 9.142], [0.0, 19.434, 9.142], [0.0, 0.0, 7.035], [0.0, 2.99, 7.035], [0.0, 5.98, 7.035], [0.0, 8.97, 7.035], [0.0, 11.96, 7.035], [0.0, 14.949, 7.035], [0.0, 17.939, 7.035], [2.014, 1.495, 7.2], [2.014, 4.485, 7.2], [2.014, 7.475, 7.2], [2.014, 10.465, 7.2], [2.014, 13.454, 7.2], [2.014, 16.444, 7.2], [2.014, 19.434, 7.2]]}}, {"contact_thickness": "6 planes", "contact_strains": [0.029, -0.0198], "area_A2": 84.3, "weight": 0.5, "values": {"electron_barrier_eV": -0.324, "hole_barrier_eV": 1.862, "work_function_of_slab_underside_eV": 4.875, "vacuum_level_change_on_adding_sheet_eV": -0.796, "rigid_work_of_separation_J_per_m2": 1.492, "spacing_between_outer_planes_A": 2.167}, "largest_force_eV_per_A": 0.036, "structure_from_learned_potential": {"cell_A": [[4.028, 0.0, 0.0], [0.0, 20.929, 0.0], [0.0, 0.0, 33.714]], "symbols": ["Se", "In", "Se", "In", "Se", "Se", "In", "Se", "In", "Se", "Se", "In", "Se", "In", "Se", "Se", "In", "Se", "In", "Se", "Se", "In", "Se", "In", "Se", "Se", "In", "Se", "In", "Se", "Zn", "Zn", "Zn", "Zn", "Zn", "Zn", "Zn", "Cu", "Cu", "Cu", "Cu", "Cu", "Cu", "Cu", "Zn", "Zn", "Zn", "Zn", "Zn", "Zn", "Zn", "Cu", "Cu", "Cu", "Cu", "Cu", "Cu", "Cu", "Zn", "Zn", "Zn", "Zn", "Zn", "Zn", "Zn", "Cu", "Cu", "Cu", "Cu", "Cu", "Cu", "Cu", "Zn", "Zn", "Zn", "Zn", "Zn", "Zn", "Zn", "Cu", "Cu", "Cu", "Cu", "Cu", "Cu", "Cu", "Zn", "Zn", "Zn", "Zn", "Zn", "Zn", "Zn", "Cu", "Cu", "Cu", "Cu", "Cu", "Cu", "Cu", "Zn", "Zn", "Zn", "Zn", "Zn", "Zn", "Zn", "Cu", "Cu", "Cu", "Cu", "Cu", "Cu", "Cu"], "positions_A": [[0.025, 1.094, 26.47], [0.047, 3.452, 25.364], [0.125, 3.419, 22.8], [2.157, 2.24, 21.206], [0.162, 1.565, 19.358], [2.065, 4.61, 26.594], [2.078, 6.952, 25.411], [2.104, 6.902, 22.857], [4.126, 5.738, 21.253], [2.113, 4.671, 19.771], [0.065, 8.103, 26.644], [0.049, 10.462, 25.472], [0.092, 10.328, 22.911], [2.11, 9.23, 21.247], [0.098, 8.098, 19.829], [2.065, 11.607, 26.714], [2.045, 13.924, 25.469], [2.096, 13.742, 22.925], [4.115, 12.566, 21.268], [2.091, 11.489, 19.661], [0.034, 15.139, 26.626], [0.034, 17.398, 25.262], [0.057, 17.412, 22.718], [2.069, 16.07, 21.387], [0.052, 14.903, 19.979], [2.05, 18.631, 26.388], [2.035, 20.975, 25.111], [2.076, 20.832, 22.586], [4.08, 19.698, 20.699], [2.048, 17.865, 19.063], [-0.007, -0.034, 17.383], [-0.006, 3.074, 17.361], [0.002, 6.018, 17.352], [-0.002, 8.979, 17.409], [0.008, 11.96, 17.358], [0.004, 14.863, 17.448], [0.015, 17.917, 17.399], [2.005, 1.472, 17.165], [2.017, 4.575, 17.288], [2.013, 7.483, 17.126], [2.018, 10.468, 17.245], [2.019, 13.457, 17.14], [2.021, 16.324, 17.152], [2.017, 19.518, 17.161], [2.014, 0.0, 15.189], [2.014, 2.99, 15.189], [2.014, 5.98, 15.189], [2.014, 8.97, 15.189], [2.014, 11.96, 15.189], [2.014, 14.949, 15.189], [2.014, 17.939, 15.189], [0.0, 1.495, 15.356], [0.0, 4.485, 15.356], [0.0, 7.475, 15.356], [0.0, 10.465, 15.356], [0.0, 13.454, 15.356], [0.0, 16.444, 15.356], [0.0, 19.434, 15.356], [0.0, 0.0, 13.283], [0.0, 2.99, 13.283], [0.0, 5.98, 13.283], [0.0, 8.97, 13.283], [0.0, 11.96, 13.283], [0.0, 14.949, 13.283], [0.0, 17.939, 13.283], [2.014, 1.495, 13.17], [2.014, 4.485, 13.17], [2.014, 7.475, 13.17], [2.014, 10.465, 13.17], [2.014, 13.454, 13.17], [2.014, 16.444, 13.17], [2.014, 19.434, 13.17], [2.014, 0.0, 11.146], [2.014, 2.99, 11.146], [2.014, 5.98, 11.146], [2.014, 8.97, 11.146], [2.014, 11.96, 11.146], [2.014, 14.949, 11.146], [2.014, 17.939, 11.146], [0.0, 1.495, 11.244], [0.0, 4.485, 11.244], [0.0, 7.475, 11.244], [0.0, 10.465, 11.244], [0.0, 13.454, 11.244], [0.0, 16.444, 11.244], [0.0, 19.434, 11.244], [0.0, 0.0, 9.2], [0.0, 2.99, 9.2], [0.0, 5.98, 9.2], [0.0, 8.97, 9.2], [0.0, 11.96, 9.2], [0.0, 14.949, 9.2], [0.0, 17.939, 9.2], [2.014, 1.495, 9.106], [2.014, 4.485, 9.106], [2.014, 7.475, 9.106], [2.014, 10.465, 9.106], [2.014, 13.454, 9.106], [2.014, 16.444, 9.106], [2.014, 19.434, 9.106], [2.014, 0.0, 7.0], [2.014, 2.99, 7.0], [2.014, 5.98, 7.0], [2.014, 8.97, 7.0], [2.014, 11.96, 7.0], [2.014, 14.949, 7.0], [2.014, 17.939, 7.0], [0.0, 1.495, 7.192], [0.0, 4.485, 7.192], [0.0, 7.475, 7.192], [0.0, 10.465, 7.192], [0.0, 13.454, 7.192], [0.0, 16.444, 7.192], [0.0, 19.434, 7.192]]}, "structure_after_dft": {"cell_A": [[4.028, 0.0, 0.0], [0.0, 20.929, 0.0], [0.0, 0.0, 33.714]], "symbols": ["Se", "In", "Se", "In", "Se", "Se", "In", "Se", "In", "Se", "Se", "In", "Se", "In", "Se", "Se", "In", "Se", "In", "Se", "Se", "In", "Se", "In", "Se", "Se", "In", "Se", "In", "Se", "Zn", "Zn", "Zn", "Zn", "Zn", "Zn", "Zn", "Cu", "Cu", "Cu", "Cu", "Cu", "Cu", "Cu", "Zn", "Zn", "Zn", "Zn", "Zn", "Zn", "Zn", "Cu", "Cu", "Cu", "Cu", "Cu", "Cu", "Cu", "Zn", "Zn", "Zn", "Zn", "Zn", "Zn", "Zn", "Cu", "Cu", "Cu", "Cu", "Cu", "Cu", "Cu", "Zn", "Zn", "Zn", "Zn", "Zn", "Zn", "Zn", "Cu", "Cu", "Cu", "Cu", "Cu", "Cu", "Cu", "Zn", "Zn", "Zn", "Zn", "Zn", "Zn", "Zn", "Cu", "Cu", "Cu", "Cu", "Cu", "Cu", "Cu", "Zn", "Zn", "Zn", "Zn", "Zn", "Zn", "Zn", "Cu", "Cu", "Cu", "Cu", "Cu", "Cu", "Cu"], "positions_A": [[0.154, 0.872, 26.533], [0.159, 3.189, 25.328], [0.249, 3.275, 22.771], [2.284, 2.108, 21.18], [0.292, 1.268, 19.377], [2.177, 4.371, 26.532], [2.193, 6.686, 25.277], [2.251, 6.829, 22.728], [4.265, 5.606, 21.246], [2.239, 4.49, 19.749], [0.18, 7.85, 26.496], [0.175, 10.203, 25.28], [0.265, 10.202, 22.729], [2.296, 9.149, 20.947], [0.358, 7.736, 19.34], [2.193, 11.335, 26.573], [2.166, 13.643, 25.359], [2.171, 13.688, 22.806], [4.182, 12.497, 21.209], [2.169, 11.627, 19.363], [0.153, 14.829, 26.562], [0.156, 17.143, 25.305], [0.143, 17.295, 22.758], [2.148, 16.05, 21.294], [0.125, 14.895, 19.87], [2.169, 18.338, 26.494], [2.171, 20.672, 25.24], [2.144, 20.724, 22.703], [4.148, 19.596, 20.956], [2.097, 18.064, 19.169], [-0.033, -0.037, 17.3], [-0.011, 3.017, 17.377], [-0.02, 5.953, 17.349], [-0.048, 9.044, 17.29], [-0.01, 11.965, 17.336], [-0.003, 14.92, 17.406], [0.013, 17.914, 17.387], [1.995, 1.485, 17.255], [2.006, 4.496, 17.364], [1.989, 7.472, 17.29], [1.976, 10.456, 17.245], [2.008, 13.461, 17.274], [2.017, 16.378, 17.25], [1.996, 19.505, 17.225], [2.014, 0.0, 15.281], [2.014, 2.99, 15.281], [2.014, 5.98, 15.281], [2.014, 8.97, 15.281], [2.014, 11.96, 15.281], [2.014, 14.949, 15.281], [2.014, 17.939, 15.281], [0.0, 1.495, 15.341], [0.0, 4.485, 15.341], [0.0, 7.475, 15.341], [0.0, 10.465, 15.341], [0.0, 13.454, 15.341], [0.0, 16.444, 15.341], [0.0, 19.434, 15.341], [0.0, 0.0, 13.308], [0.0, 2.99, 13.308], [0.0, 5.98, 13.308], [0.0, 8.97, 13.308], [0.0, 11.96, 13.308], [0.0, 14.949, 13.308], [0.0, 17.939, 13.308], [2.014, 1.495, 13.27], [2.014, 4.485, 13.27], [2.014, 7.475, 13.27], [2.014, 10.465, 13.27], [2.014, 13.454, 13.27], [2.014, 16.444, 13.27], [2.014, 19.434, 13.27], [2.014, 0.0, 11.243], [2.014, 2.99, 11.243], [2.014, 5.98, 11.243], [2.014, 8.97, 11.243], [2.014, 11.96, 11.243], [2.014, 14.949, 11.243], [2.014, 17.939, 11.243], [0.0, 1.495, 11.282], [0.0, 4.485, 11.282], [0.0, 7.475, 11.282], [0.0, 10.465, 11.282], [0.0, 13.454, 11.282], [0.0, 16.444, 11.282], [0.0, 19.434, 11.282], [0.0, 0.0, 9.264], [0.0, 2.99, 9.264], [0.0, 5.98, 9.264], [0.0, 8.97, 9.264], [0.0, 11.96, 9.264], [0.0, 14.949, 9.264], [0.0, 17.939, 9.264], [2.014, 1.495, 9.207], [2.014, 4.485, 9.207], [2.014, 7.475, 9.207], [2.014, 10.465, 9.207], [2.014, 13.454, 9.207], [2.014, 16.444, 9.207], [2.014, 19.434, 9.207], [2.014, 0.0, 7.111], [2.014, 2.99, 7.111], [2.014, 5.98, 7.111], [2.014, 8.97, 7.111], [2.014, 11.96, 7.111], [2.014, 14.949, 7.111], [2.014, 17.939, 7.111], [0.0, 1.495, 7.288], [0.0, 4.485, 7.288], [0.0, 7.475, 7.288], [0.0, 10.465, 7.288], [0.0, 13.454, 7.288], [0.0, 16.444, 7.288], [0.0, 19.434, 7.288]]}}], "notes_on_the_results": {"notes": ["in the first cell, the atoms of the sheet's lowest plane lie from 1.84 to 2.56 Å over the contact's top plane, and the barriers are means over places that differ by up to 0.43 eV", "in the second cell, the atoms of the sheet's lowest plane lie from 1.86 to 2.56 Å over the contact's top plane, and the barriers are means over places that differ by up to 0.33 eV", "the sheet is polar, so its ionisation energy and affinity are those of the side that faces the contact; on the free sheet's far side the vacuum level differs from that side's by −1.36 eV, in r²SCAN", "in the slab's own method the sheet's conduction edge lies at −0.49 eV from the Fermi level, so with 0.1 eV of smearing electrons enter that band and hold the Fermi level there; the electron barrier uses HSE06's edge with its spin–orbit shift, which lies at +0.13 eV from that one", "a bond in the sheet has changed by over 10%, so the barriers only say where the free sheet's edges would lie"]}, "run_times": ["starting structure from the learned potential PET-MAD, 2 runs (100 to 114 atoms): 101 to 106 s each on 16 vCPUs (AMD EPYC).", "r²SCAN+rVV10 relaxation in our DFT code, 2 runs (100 to 114 atoms): 1,143 to 3,451 s each on 60 vCPUs (Intel Xeon).", "r²SCAN+rVV10 single point in our DFT code, 2 runs (100 to 114 atoms): 244 to 284 s each on 60 vCPUs (Intel Xeon).", "r²SCAN+rVV10 single points on the whole and its two parts in our DFT code, 2 runs (100 to 114 atoms): 327 to 799 s each on 60 vCPUs (Intel Xeon)."]}